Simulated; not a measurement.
{"formula": "MoSeS", "space_group": "P-6m2", "property": "point defect", "of": {"defect": "Se on Mo's site", "site": ["Mo", "1a", 0, 0, 0]}, "method": {"name": "DD-RSH-CAM supercell at one k-point, with the atoms held where r²SCAN+rVV10 left them after a search in PBEsol, and corrected for its size", "program": "VASP 6.6.1, with our DFT code for the band gap and the permittivities, and pydefect 0.10.1 for the correction", "known_error": "This sort of defect wasn't checked systematically, but donors' levels deeper than 0.1 eV were 0.4 eV from measured ones on average, and anion vacancies' 0.2 eV."}, "notes": ["Charges from +2 to −2 were calculated, in a supercell of 54 atoms whose images lie 9.7 Å apart. There, at one mean-value k-point, away from Γ, VASP relaxed 16 defect structures with PBEsol, and then, with r²SCAN+rVV10, the best at each charge that the defect held. A relaxation stops, often at its first step in the second functional, once it is predicted to gain under 4 meV more in the first or 8 meV in the second, and that gain is counted. One that runs out of steps may have up to 50 meV left. The size correction (after Kumagai and Oba) uses a static permittivity of 6.4 to 15.8 by axis. Of two sites it is on the one that is lowest at a charge of +2, by 0.07 eV in PBEsol. Its other charges were started only there, and on another site its levels may differ.", "VASP then ran DD-RSH-CAM on three of the defect's structures and on the perfect cell, with the atoms held. Those are the states that were stable in r²SCAN or might become so, and the hybrid hasn't tested any other charge. The valence-band top is the perfect cell's highest level, moved by r²SCAN's step from its k-point to the true top, and the gap of 1.0 eV is DD-RSH-CAM's by our DFT code. DD-RSH-CAM's share of exact exchange falls from 100% at short range to 8% at long range, which is the inverse of the crystal's electronic permittivity, and is half way between at 0.4 Å. Where a band edge is made of d levels whose shell isn't full, DD-RSH-CAM's gap can be far too wide: by 1 to 3 eV in the monoxides from MnO to NiO (Liu et al., 2020, J. Phys.: Condens. Matter 32, 015502). In our tests it is 0.7 eV too wide in TiO₂, whose shell is empty, and in LiCoO₂, whose cobalt has no moment, it is 6.5 eV where HSE06 gives 4.2.", "Only the nearest neighbours are listed, so longer bonds may be left out."], "caution": "Some of these results are doubtful; see the notes after them.", "values": {"host_band_gap_eV": 1.01, "stable_charges": [0, -1], "further_charges_may_be_stable": true, "transition_levels": [{"charges": "0/-1", "above_valence_band_eV": 0.67, "below_conduction_band_eV": 0.34}]}, "structure": {"cell": {"a": 3.237, "c": 12.766}, "sites": [["Mo", "1a", 0, 0, 0], ["Mo", "1d", "1/3", "2/3", 0.5], ["Se", "2g", 0, 0, 0.3683], ["S", "2h", "1/3", "2/3", 0.1204]], "relaxed_in": "r²SCAN+rVV10", "starting_structure": "a calculated one from the Alexandria database"}, "ground_state": {"method": "r²SCAN+rVV10", "program": "our DFT code", "energy_above_hull_meV_per_atom": 13, "magnetic_order": "none"}, "notes_on_the_results": {"notes": ["As the Fermi level rises through the gap, the defect's charge seems to go from 0 to −1. (0/−1) lies 0.67 eV above the valence-band top and 0.34 eV below the conduction-band bottom. No positive state was found to be stable in the gap.", "Counting from the valence-band top, the study from r²SCAN+rVV10's energies, in HSE06's gap of 1.0 eV, has (0/−1) at 0.67 eV. That puts (0/−1) 0.31 eV below HSE06's conduction-band bottom.", "At a charge of 0, it has 4 S at 2.40 Å and 2 Mo at 2.76 Å, where Mo had 6 S at 2.42 Å (of which 2 S are now 3.02 Å away), and lies 0.6 Å off the site. At a charge of −1, with one unpaired electron and 67% of the atoms' spin on two Mo, it has 4 S at 2.41 Å and 2 Mo at 2.75 Å, where Mo had 6 S at 2.42 Å (of which 2 S are now 3.04 Å away), and lies 0.6 Å off the site.", "The study in r²SCAN has this doubt. By a count of its electrons it could be a donor, but no run at a positive charge gave a state that is counted. r²SCAN's valence band lies above HSE06's, and may cover a donor level. So any level near that band may be wrong, and a positive charge may be stable.", "The study in r²SCAN has these doubts, which the hybrid hasn't tested. A separate search, for the crystal's doping limits, found this defect lower, with a formation energy at the valence-band top of 3.47 eV at a charge of +1, though perhaps on another site. So a stable charge or a level may be missing or wrong here.", "The remaining notes are on the crystal's structure and ground state.", "At its size, the gap in r²SCAN+rVV10 is typically 20 to 40% too narrow, by our tests, and can be under half the real one."]}, "run_times": {"this_property": ["Our DFT code, r²SCAN DFPT permittivity and Born charges with their ground state (6 atoms, 300 k-points, further k-points of its own for the field's response): 13 s on 16 vCPUs (AMD EPYC).", "Our DFT code, RPA@r²SCAN dielectric matrix at one q-point with its ground state (6 atoms, 9 k-points, 1,040 empty bands, 150 eV screening cutoff): 27 s on 16 vCPUs (AMD EPYC).", "Our DFT code, DD-RSH-CAM single point, 2 runs (6 atoms, 243 k-points): 34 to 37 s each on 16 vCPUs (AMD EPYC).", "Our DFT code, DD-RSH-CAM's screened stand-in single point with band energies (6 atoms, 243 k-points, bands at 2 k-points): 52 s on 16 vCPUs (AMD EPYC).", "Our DFT code, r²SCAN single point, 2 runs (6 atoms): 5 s (98 k-points) and 7 s (432 k-points) on 4 vCPUs (AMD EPYC).", "Our DFT code, r²SCAN single point with band energies, 3 runs (6 atoms): from 6 s (300 k-points, bands at 13 k-points) to 13 s (300 k-points, bands at 124 k-points) on 4 vCPUs (AMD EPYC), summing to 30 s.", "Our DFT code, HSE06 single point with band energies (6 atoms, 243 k-points, bands at 2 k-points): 40 s on 16 vCPUs (AMD EPYC).", "Our DFT code, HSE06 single point (6 atoms, 243 k-points): 28 s on 16 vCPUs (AMD EPYC).", "Our DFT code, r²SCAN DFPT Γ-point phonons, permittivity and Born charges with their ground state (6 atoms, 300 k-points, further k-points of its own for the field's response): 24 s on 16 vCPUs (AMD EPYC).", "pydefect, finite-size charge corrections, 16 runs: 2 to 3 s each on 4 vCPUs (AMD EPYC), summing to 37 s.", "Its runs, timed or not, include those on the perfect crystal, and the semilocal search for the defect's structures."]}}